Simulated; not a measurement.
{"formula": "Cu2RhGe", "space_group": "Fmmm", "property": "orbital make-up of the electronic states", "method": {"name": "r²SCAN, with Löwdin's projections of the states", "program": "our DFT code", "known_error": "In our tests on 61 crystals, our DFT code and VASP agreed within 0.05 eV on a centre and 1 point on a share nine times in ten, but another choice of orbitals often changes a share by 10 to 60% of itself, and typically moves a centre by 0.1 eV, or by 0.3 for an early metal's d and 0.7 for a metal's p."}, "notes": ["Our DFT code projects the states on free atoms' orbitals, made orthogonal by Löwdin's method, and our own script averages over energy, so counts and shares are approximate.", "A shell's centre is the mean energy of the middle 80% of its filled states, over all its element's atoms, and its marks are the means around their 10% and 90% points. Its count includes its share of the bonds, so a formally empty shell has one too.", "Energies are from the Fermi level, and states are counted down to −12 eV, or −17 for Ge 4s and Ge 4p. A shell may have gaps between its marks, so its centre is a mean and needn't be a level. Weight in a distant band can pull a mark far out, and the centre too.", "Densities of states are of both spins, and are converged to about 5%, except beside narrow peaks and in dips. Those at the Fermi level are averaged over about 0.1 eV, so beside a steep edge they take in its tail.", "The rest of the states lies in shells that aren't named, such as most elements' outer s, or in no orbital, as between the atoms. Most metals' empty p shells aren't projected on, so their neighbours' counts and shares take in part of that weight."], "structure": {"cell": {"a": 7.022, "b": 7.384, "c": 7.901}, "sites": [["Cu", "8f", 0.25, 0.25, 0.25], ["Cu", "8i", 0, 0, 0.2304], ["Rh", "8g", 0.2846, 0, 0], ["Ge", "8h", 0, 0.231, 0]], "relaxed_in": "r²SCAN", "starting_structure": "a calculated one from the Alexandria database"}, "values": {"filled_shells": {"Cu 3d": {"electrons_per_atom": 9.7, "centre_eV": -3.33, "lower_mark_eV": -4.8, "upper_mark_eV": -2.0}, "Rh 4d": {"electrons_per_atom": 8.5, "centre_eV": -2.98, "lower_mark_eV": -5.6, "upper_mark_eV": -1.1}, "Ge 4s": {"electrons_per_atom": 1.5, "centre_eV": -9.74, "lower_mark_eV": -11.6, "upper_mark_eV": -3.0}, "Ge 4p": {"electrons_per_atom": 3.0, "centre_eV": -4.83, "lower_mark_eV": -7.2, "upper_mark_eV": -1.2}}, "states_at_the_fermi_level_per_eV_per_atom": 0.52, "mean_states_per_eV_per_atom_in_ranges_from_the_fermi_level": {"−1.5 to 0 eV": 0.51, "−0.3 to 0 eV": 0.44, "0 to 0.3 eV": 0.47, "0 to 1.5 eV": 0.36}, "shares_at_the_fermi_level_percent": {"Rh 4d": 40, "Ge 4p": 25, "Cu 3d": 19, "Ge 4s": 3, "the rest": 13}, "states_at_the_fermi_level_per_eV_per_atom_of_its_element": {"Cu 3d": 0.2, "Rh 4d": 0.83, "Ge 4s": 0.069, "Ge 4p": 0.52}}, "ground_state": {"method": "r²SCAN", "program": "our DFT code", "energy_above_hull_meV_per_atom": 109, "magnetic_order": "none"}, "notes_on_the_results": {"notes": ["Within 1.5 eV of the Fermi level the density of states, per eV and atom and averaged over about 0.1 eV, is highest (0.91) at the lower end of that range. Within 1.5 eV of the Fermi level it is lowest (0.24) at −0.55 eV."]}, "run_times": {"this_property": ["Our DFT code, r²SCAN single point with density of states (8 atoms, 9×9×9 k-mesh, 17×17×17 k-mesh for the density of states): 23 s on 16 vCPUs (AMD EPYC)."]}}